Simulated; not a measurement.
{"formula": "KFeMo2O8", "space_group": "C2/c", "property": "altermagnetism and spin splitting", "method": {"name": "r²SCAN+U (U = 2.5 eV on Fe and 2.7 eV on Mo)", "program": "dft", "known_error": "Its classing of a given order agreed with a second analysis for all 137 antiferromagnets in our tests, so it is as sure as the calculated order and structure."}, "notes": ["The remaining notes are on the crystal's structure and ground state.", "In our tests on oxides, the gap in r²SCAN with a U missed measured ones by 0.5 eV on average, and was about as often too wide as too narrow.", "r²SCAN+U can choose the wrong magnetic order, or give one to a crystal that really has none."], "values": {"is_altermagnet": false, "largest_spin_moment_within_a_sphere_μB": 4.04}, "structure": {"cell": {"a": 9.866, "b": 5.606, "c": 14.361, "beta": 90.8}, "sites": [["K", "4e", 0, 0.0542, 0.25], ["Fe", "4a", 0, 0, 0], ["Mo", "8f", 0.1711, 0.4779, 0.6186], ["O", "8f", 0.0766, 0.2097, 0.5998], ["O", "8f", 0.0924, 0.2795, 0.0601], ["O", "8f", 0.1584, 0.0596, 0.4185], ["O", "8f", 0.1729, 0.4592, 0.2359]], "relaxed_in": "r²SCAN+U (U = 2.5 eV on Fe and 2.7 eV on Mo)", "starting_structure": "a calculated one from the Materials Project"}, "ground_state": {"method": "r²SCAN+U", "program": "dft", "energy_above_hull_meV_per_atom": 0, "magnetic_order": "antiferromagnetic"}, "notes_on_the_results": {"notes": ["In the calculated order, spins are parallel out to 5.61 Å, and opposed in all of the Fe–Fe pairs at 5.67 Å and in all at 7.18 Å. The real crystal's pattern can be another.", "It isn't an altermagnet, since a translation takes one spin's atoms to the other's, which makes the two spins' bands the same at every k-point. None of the orders that were searched is one.", "The remaining notes are on the crystal's structure and ground state.", "The crystal's relaxation began in space group P-3c1 with 24 atoms in the primitive cell, and didn't keep that symmetry."]}}